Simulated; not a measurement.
{"formula": "CsZnAlAs2", "space_group": "Cmme", "property": "refractive index and optical absorption", "method": {"name": "r²SCAN+rVV10 by independent particles, moved to HSE06's gap, without excitons, local fields, phonons or spin–orbit coupling", "program": "dft", "known_error": "In our tests on 54 crystals with direct gaps over 1.2 eV, it missed the refractive index measured below the gap by 3% on average, while Abbe numbers were about a quarter too high, and absorption near the edge was often only half the measured."}, "notes": ["The onsets share the error of HSE06's gap. In our tests on 150 semiconductors to which it gave 1 to 4 eV, HSE06 missed the measured gap by 0.3 eV on average, and was up to about 1 eV too narrow in ionic ones.", "The remaining notes are on the crystal's structure and ground state.", "The gap in r²SCAN+rVV10 is typically 20 to 30% too narrow, by our tests."], "caution": "Some of these results are doubtful; see the notes after them.", "values": {"refractive_index_at_long_wavelengths": 2.69, "electronic_permittivity": 7.23, "refractive_index_at_589_nm": 3.02, "refractive_index_at_589_nm_by_polarisation": {"along a": 3.11, "along b": 2.78, "along c": 3.17}, "birefringence_at_long_wavelengths": 0.249, "birefringence_at_589_nm": 0.394, "abbe_number": null, "onset_of_direct_absorption_at_1_per_μm_eV": 2.41, "onset_above_band_gap_eV": 0.9, "onset_of_direct_absorption_at_10_per_μm_eV": 2.76, "direct_absorption_at_589_nm_per_μm": 0.13, "efficiency_of_an_ideal_solar_cell_0.5_μm_thick_by_direct_absorption_percent": 9.8}, "structure": {"cell": {"a": 6.164, "b": 14.785, "c": 6.17}, "sites": [["Cs", "4g", 0, 0.25, 0.2342], ["Zn", "4c", 0, 0, 0], ["Al", "4b", 0.25, 0, 0.5], ["As", "8m", 0, 0.1002, 0.7121]], "relaxed_in": "r²SCAN+rVV10", "starting_structure": "a calculated one from the Alexandria database"}, "ground_state": {"method": "r²SCAN+rVV10", "program": "dft", "energy_above_hull_meV_per_atom": 70, "magnetic_order": "none"}, "notes_on_the_results": {"notes": ["Every transition is moved up by 0.27 eV, which makes the least direct gap 1.59 eV, as in HSE06. The band gap in HSE06 is 1.51 eV, and without phonons nothing is absorbed between the two.", "The transition across r²SCAN+rVV10's least direct gap, at Γ, is forbidden or nearly so: its Kane energy 2|p|²/m is under 0.01 eV. The first transition at that point whose mean Kane energy is 1 eV or more lies 1.05 eV higher.", "Direct absorption that is under 1 per μm, but can still matter in a thick piece, begins at the least direct gap of 1.59 eV.", "Some polarisation reaches 1 per μm at 2.26 eV, and at 2.52 eV all of them do, a spread of 0.26 eV. By axis, it is first reached at 2.26 eV along a, 2.52 eV along b and 2.47 eV along c.", "Up to 9 eV, the mean ε₂, smoothed by 0.1 eV, has peaks of 13 at 4.1 eV and 13 at 4.7 eV.", "Light of 589 nm lies above the direct gap, so the index there is the real part of a complex one, which we haven't tested and which can change fast with the wavelength. The mean index rises by 0.3657 from 656 to 486 nm, for an Abbe number of 5.5, which doesn't count, since the crystal absorbs at or near those wavelengths.", "Sunlight (AM1.5G) offers 28.8 mA/cm² above the band gap of 1.51 eV, of which a film 500 nm thick on a mirror, with no reflection at its front, absorbs 9.1 by direct transitions. With only the radiative loss of a perfect absorber with that gap, a film's efficiency would be 9.8%.", "The remaining notes are on the crystal's structure and ground state.", "The crystal lies 70 meV per atom above another structure of this formula, one from our own calculations in space group I-4m2."]}, "run_times": {"this_property": ["HSE06 single point with band energies (10 atoms, 75 k-points, bands at 4 k-points): 21 s on 16 vCPUs (AMD EPYC).", "r²SCAN+rVV10 single point with independent-particle optics (10 atoms, 75 k-points, 105 bands, k·p interpolation between the k-points): 50 s on 4 vCPUs (AMD EPYC).", "r²SCAN+rVV10 single point with independent-particle optics (10 atoms, 75 k-points, 1 k-point for the optics, 16 empty bands): 28 s on 4 vCPUs (Intel Xeon).", "Together these used 11 vCPU-minutes."]}}